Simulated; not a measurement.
{"material": "La on InGaAs₂(001)", "family": "semiconductors under one contact", "design": {"semiconductor": "InGaAs2", "face": "(001)", "contact": "La"}, "name": "La on InGaAs₂(001)", "semiconductor": "InGaAs2", "semiconductor_face": "(001)", "contact": "La", "contact_structure": "fcc", "contact_space_group": "Fm-3m", "spin": "none, so any magnetic order is left out", "terminating_element": null, "segregated_element": null, "method": "Periodic cells of alternating semiconductor and contact, each with two interfaces and its own orientation of the contact, which takes the strain. The learned potential PET-MAD chose each cell's endings and arrangement. Our DFT code then relaxed all but the semiconductor's middle in r²SCAN (PAW, 480 eV). A barrier joins r²SCAN's Fermi level to the bulk's HSE06 band edges through the electrostatic potential in that middle, with spin–orbit coupling in the valence edge. It and the interface energy are means of the cell's two interfaces. The interface energy is against the bulk semiconductor and the strained contact, whose strain energy is the learned potential's, at the chemical potentials given, which are in the middle of any range that is left free, and against the pure element for any added atoms. That with no reservoir has each cell at the potentials that favour it least, of those that the two crystals allow with the difference between the two mixed elements held as given. A relaxation has settled once its forces are under 0.12 eV/Å and the next step promises under 0.03 eV, or once they are under 0.35 eV/Å and two steps have gained under 0.03 eV.", "check_against_measurements": {"summary": "The calculated electron barriers were compared with 84 published values, for cleanly laid metals and a few silicides on 16 semiconductors, and their difference between two semiconductors under one contact was 0.42 eV off (root mean square), or 0.38 eV without two partly finished cases. Diamond, SiC, GaN and ZnO were then set aside, as their barriers had been 0.6 to 1.2 eV off in separate checks of changing the contact, and on the other eleven it was 0.30 eV off, against 0.58 eV for predicting none, with barriers that were 0.16 eV too low on average, and nearly 0.4 eV on ZnS, ZnTe and CdTe. The difference between two contacts on one III–V crystal was worse than predicting none, and so was that between two nitrides or other such compounds on Si or Ge. On Ge, counting a later comparison, six of the seven contacts that were calculated under 0.35 eV measure 0.49 to 0.60. The ordered alloys, InAs, GaSb, AlSb, AlP, BP, BAs, BeTe, CdSe, the polar faces of CdS, compound contacts on any of these but Si and Ge, hole barriers, interface energies and the effect of changing the face are unchecked.", "properties": {"electron barrier": {"bar": "missed, with an error in a change of 0.42 eV, against a bar of 0.40 and 1.50 for predicting no change, once two partly finished cases are counted", "least_change_taken_as_resolved": "0.45 eV"}}, "failed": {"a barrier's change between two contacts on one III–V crystal": "an error in a change of 0.22 eV, against a bar of 0.40 and 0.17 for predicting no change", "a barrier's change between two nitrides or other such compounds on Si or Ge": "an error in a change of 0.36 eV, against a bar of 0.40 and 0.26 for predicting no change"}}, "notes": ["arsenic's chemical potential is against its layers as r²SCAN relaxed them, which lie much further apart than in grey arsenic", "every interface is clean and at 0 K; the search lets the outer 3 to 4 Å of each crystal mix, which for a reactive metal can take up most or all of the contact, as that may be only 11 Å thick", "the search is short and can miss the lowest arrangement, and the barriers have no image lowering or band bending", "the k-mesh is shifted to leave out the zone's centre, so states at a band's very edge aren't sampled; a negative barrier means that the Fermi level lies in the band, and its size is rough", "VASP supplied the band edges' small steps from the k-mesh to the true extrema, and the spin–orbit shift", "the two mixed elements' chemical potentials differ as the energies of formation of InAs and GaAs do, or as nearly as the contact allows", "InGaAs₂ is an ordered crystal, which stands for the alloy with equal parts"], "caution": "Some of these results are doubtful; see the notes after them.", "electron_barrier_eV": -0.4, "hole_barrier_eV": 0.92, "hse06_band_gap_eV": 0.52, "interface_energy_J_per_m2": -3.96, "interface_energy_with_no_reservoir_J_per_m2": -3.75, "values_are": "means over the cells", "cells_without_a_result": 0, "barrier_standard_error_eV": 0.35, "barrier_standard_error_is": "from the difference between a cell's two interfaces", "chemical_potentials_against_the_elements_eV": {"In": -0.36, "Ga": -0.49, "As": -0.36, "La": 0.0}, "cells": [{"contact_face": "(100)", "contact_strains_percent": [-0.6, -0.6], "area_angstrom2": 69.0, "formula": "As36Ga16In15La31", "electron_barrier_eV": -0.4, "hole_barrier_eV": 0.92, "interface_energy_J_per_m2": -3.96, "rough_electron_barriers_at_the_semiconductors_upper_and_lower_faces_from_the_field_in_its_middle_eV": [-0.06, -0.75], "depth_of_the_deepest_atom_whose_bonding_differs_from_the_bulks_angstrom": 4.5, "k_mesh": [4, 4, 1], "largest_force_eV_per_angstrom": 0.095, "relaxation_settled": true, "thickest_mixed_layer_angstrom": 7.6, "contact_atoms": 31, "contact_atoms_over_3.6_angstrom_from_the_semiconductors": 0, "structure_from_the_learned_potential": {"lattice_angstrom": [[8.308, 0.0, 0.0], [0.0, 8.308, 0.0], [0.908, 1.623, 39.755]], "species": ["As", "As", "La", "La", "La", "La", "La", "In", "As", "As", "In", "La", "La", "In", "La", "La", "La", "La", "As", "As", "As", "As", "Ga", "Ga", "Ga", "Ga", "As", "As", "As", "As", "In", "In", "In", "In", "As", "As", "As", "As", "Ga", "Ga", "Ga", "Ga", "As", "As", "As", "As", "In", "In", "In", "In", "As", "As", "As", "As", "Ga", "Ga", "Ga", "Ga", "As", "As", "As", "As", "In", "In", "In", "In", "As", "As", "As", "La", "La", "Ga", "Ga", "As", "La", "La", "As", "As", "La", "La", "Ga", "Ga", "La", "As", "La", "La", "La", "As", "La", "La", "La", "La", "La", "La", "La", "La", "La", "La"], "cartesian_positions_angstrom": [[7.918, 4.754, -16.987], [3.799, 6.422, -15.894], [6.673, 7.404, -15.368], [8.418, 1.707, -15.724], [5.487, 3.887, -14.888], [2.947, 0.913, -14.635], [1.384, 5.22, -14.542], [6.107, 1.194, -13.029], [7.138, 5.437, -12.86], [3.306, 3.939, -12.597], [8.755, 7.763, -12.544], [4.213, 6.73, -12.389], [0.493, 2.617, -12.213], [3.736, 1.557, -11.472], [6.149, 4.172, -10.247], [2.216, 4.244, -9.638], [6.4, 0.076, -9.798], [1.96, 8.304, -9.371], [4.27, 6.33, -9.068], [-0.025, 2.335, -9.132], [4.263, 2.127, -8.76], [8.239, 6.092, -8.898], [-0.091, -0.039, -7.297], [8.256, 4.182, -7.334], [4.217, -0.0, -7.292], [4.265, 4.256, -7.317], [6.216, 8.307, -5.911], [6.261, 4.158, -5.924], [2.071, -0.007, -5.979], [2.096, 4.163, -6.009], [6.231, 6.231, -4.323], [6.231, 2.077, -4.323], [2.077, 6.231, -4.323], [2.077, 2.077, -4.323], [0.0, 6.231, -2.726], [8.308, 2.077, -2.726], [4.154, 6.231, -2.726], [4.154, 2.077, -2.726], [0.0, 0.0, -1.363], [8.308, 4.154, -1.363], [4.154, 0.0, -1.363], [4.154, 4.154, -1.363], [6.231, 8.308, 0.0], [6.231, 4.154, 0.0], [2.077, 0.0, 0.0], [2.077, 4.154, 0.0], [6.231, 6.231, 1.597], [6.231, 2.077, 1.597], [2.077, 6.231, 1.597], [2.077, 2.077, 1.597], [0.0, 6.231, 3.195], [8.308, 2.077, 3.195], [4.154, 6.231, 3.195], [4.154, 2.077, 3.195], [0.0, 0.0, 4.557], [8.308, 4.154, 4.557], [4.154, 0.0, 4.557], [4.154, 4.154, 4.557], [6.234, 8.501, 6.029], [6.23, 4.109, 5.863], [2.074, 0.03, 5.981], [2.074, 4.028, 5.884], [2.032, 6.096, 7.354], [6.246, 6.209, 7.288], [6.401, 2.4, 7.8], [1.89, 2.139, 7.664], [4.169, 6.162, 8.998], [8.258, 6.118, 9.07], [3.907, 2.16, 9.642], [6.172, -0.046, 9.801], [2.078, 8.078, 9.903], [8.375, 2.201, 9.833], [2.053, 2.88, 11.226], [6.421, 2.967, 11.656], [4.214, 5.049, 11.785], [0.124, 5.204, 12.019], [6.245, 7.145, 12.58], [2.228, 7.228, 12.905], [4.304, 1.118, 12.892], [8.315, 1.06, 12.927], [2.174, 3.14, 13.79], [6.414, 3.751, 14.11], [5.748, 6.787, 15.482], [6.901, 1.34, 15.566], [1.594, -0.207, 15.802], [4.265, 2.936, 16.113], [0.39, 3.972, 16.197], [3.074, 5.676, 17.15], [0.925, 6.436, 19.388], [5.625, 4.834, 18.844], [2.486, 3.152, 19.08], [7.376, 1.295, 18.5], [4.014, 8.22, 18.79], [6.339, 7.407, 21.324], [3.411, 5.293, 21.918], [7.981, 3.767, 21.195], [5.055, 2.518, 22.133], [2.163, 0.643, 21.907]]}, "structure_relaxed_in_r2scan": {"lattice_angstrom": [[8.308, 0.0, 0.0], [0.0, 8.308, 0.0], [0.884, 1.428, 39.938]], "species": ["As", "As", "La", "La", "La", "La", "La", "In", "As", "As", "In", "La", "La", "In", "La", "La", "La", "La", "As", "As", "As", "As", "Ga", "Ga", "Ga", "Ga", "As", "As", "As", "As", "In", "In", "In", "In", "As", "As", "As", "As", "Ga", "Ga", "Ga", "Ga", "As", "As", "As", "As", "In", "In", "In", "In", "As", "As", "As", "As", "Ga", "Ga", "Ga", "Ga", "As", "As", "As", "As", "In", "In", "In", "In", "As", "As", "As", "La", "La", "Ga", "Ga", "As", "La", "La", "As", "As", "La", "La", "Ga", "Ga", "La", "As", "La", "La", "La", "As", "La", "La", "La", "La", "La", "La", "La", "La", "La", "La"], "cartesian_positions_angstrom": [[7.936, 4.784, -17.056], [3.746, 6.478, -16.028], [6.651, 7.503, -15.497], [8.522, 1.86, -15.722], [5.427, 3.97, -14.945], [2.998, 0.95, -14.688], [1.357, 5.29, -14.56], [6.099, 1.262, -13.175], [7.07, 5.578, -12.892], [3.297, 4.106, -12.544], [8.804, 7.866, -12.615], [4.205, 6.908, -12.438], [0.461, 2.781, -12.314], [3.817, 1.736, -11.503], [6.096, 4.441, -10.164], [2.321, 4.503, -9.574], [6.535, 0.29, -9.837], [1.855, 8.57, -9.425], [4.228, 6.779, -9.449], [-0.004, 2.681, -9.35], [4.279, 2.176, -8.739], [8.238, 6.241, -8.755], [-0.108, 0.056, -7.24], [8.29, 4.235, -7.323], [4.214, 0.035, -7.364], [4.293, 4.373, -7.319], [6.171, 8.297, -5.889], [6.288, 4.144, -5.902], [2.092, -0.005, -5.974], [2.107, 4.156, -5.974], [6.231, 6.231, -4.323], [6.231, 2.077, -4.323], [2.077, 6.231, -4.323], [2.077, 2.077, -4.323], [0.0, 6.231, -2.726], [8.308, 2.077, -2.726], [4.154, 6.231, -2.726], [4.154, 2.077, -2.726], [0.0, 0.0, -1.363], [8.308, 4.154, -1.363], [4.154, 0.0, -1.363], [4.154, 4.154, -1.363], [6.231, 8.308, 0.0], [6.231, 4.154, 0.0], [2.077, 0.0, 0.0], [2.077, 4.154, 0.0], [6.231, 6.231, 1.597], [6.231, 2.077, 1.597], [2.077, 6.231, 1.597], [2.077, 2.077, 1.597], [0.0, 6.231, 3.195], [8.308, 2.077, 3.195], [4.154, 6.231, 3.195], [4.154, 2.077, 3.195], [0.0, 0.0, 4.557], [8.308, 4.154, 4.557], [4.154, 0.0, 4.557], [4.154, 4.154, 4.557], [6.231, 8.523, 6.001], [6.228, 4.103, 5.844], [2.073, 0.082, 5.961], [2.077, 4.036, 5.878], [2.005, 6.137, 7.332], [6.24, 6.22, 7.266], [6.38, 2.458, 7.855], [1.869, 2.195, 7.74], [4.14, 6.196, 8.952], [8.25, 6.11, 9.033], [3.93, 2.23, 9.712], [6.18, -0.038, 9.78], [2.053, 8.131, 9.949], [8.335, 2.216, 9.952], [2.065, 2.95, 11.294], [6.354, 3.002, 11.724], [4.218, 5.101, 11.754], [0.084, 5.212, 12.057], [6.223, 7.229, 12.57], [2.203, 7.261, 12.857], [4.287, 1.176, 12.985], [8.296, 1.124, 12.98], [2.133, 3.292, 13.81], [6.397, 3.774, 14.179], [5.801, 6.77, 15.521], [6.822, 1.436, 15.617], [1.711, -0.404, 15.792], [4.154, 2.915, 16.152], [0.387, 4.007, 16.22], [3.099, 5.654, 17.301], [0.895, 6.458, 19.459], [5.674, 4.788, 18.829], [2.47, 3.09, 19.268], [7.662, 0.965, 18.458], [4.132, 8.366, 18.778], [6.35, 7.309, 21.372], [3.38, 5.267, 21.99], [7.991, 3.717, 21.155], [5.266, 2.034, 21.914], [2.058, 0.598, 22.018]]}}], "notes_on_the_results": {"notes": ["in cell 1 the two interfaces together are rich in the semiconductor's anions, as the search could choose among a face's endings and add atoms; a real contact with fewer to draw on could have another barrier", "in cell 1 none of the contact's atoms is clear of the semiconductor's, so the Fermi level is the reacted layer's, which needn't be a metal", "at electron barriers under 0.17 eV the Fermi level is inside r²SCAN's own conduction band, whose electrons may hold the barrier up", "in its cell the two crystals have mixed, so the interface isn't abrupt: the barrier there is that of the mixed layer found, and not of the contact's own crystal and face, and the interface energy includes the heat of that reaction, as far as this thin cell and short search let it go", "the search could add or remove atoms at the chemical potentials given, as if from a reservoir, and the interface energy includes what that gained; had the two crystals been their only source, with pure elements left over or the alloy's proportions shifted, the same cells would give −3.75 J/m², or less if those elements reacted in turn", "along (001) this ordered alloy is a stack of pure planes, and the search tried only three of each face's four endings, so which parent compound's layer meets the contact, and a surplus of up to a plane, may come from that limit or from only a slight preference", "the calculated gap is 0.2 to 0.4 eV narrower than the measured one"]}, "run_times": ["structure search with the learned potential PET-MAD (98 atoms): 279 s on 16 vCPUs (Intel Xeon).", "r²SCAN relaxation in our DFT code (98 atoms): 219 s on 16 vCPUs (AMD EPYC).", "r²SCAN single point in our DFT code (98 atoms): 783 s on 16 vCPUs (AMD EPYC)."]}